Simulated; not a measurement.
{"formula": "Mn3Pd2Te8", "space_group": "C2/m", "property": "relaxed structure and formation energy", "method": {"name": "r²SCAN+rVV10", "program": "dft"}, "notes": ["A learned potential took the relaxation's first steps, and DFT finished it. No distortion of lower symmetry was looked for, except any that an order of spins or orbitals brings, so the crystal may be unstable against one.", "The values with spin–orbit coupling rest on a further run, with no atom moved and the spins started along c. All the others leave it out.", "The hull is built from a list of measured and predicted phases of these elements, in the same method. Most of those were relaxed by a learned potential and then loosely by DFT, which in a few left the potential's cell as it was.", "In our tests the cohesive energies of 22 transition metals missed by 0.4 eV per atom on average, and a compound carries its elements' errors in proportion.", "The states at the Fermi level are averaged over about 0.1 eV.", "A label such as Mn1 counts that element's sites, in the structure's order.", "Our list of phases has no other structure of this formula, so none was compared.", "r²SCAN+rVV10 can give a metal moments that are too large, or that the real one lacks, and can choose the wrong order."], "values": {"formation_energy_eV_per_atom": -0.336, "energy_above_hull_meV_per_atom": 95, "cohesive_energy_eV_per_atom": 3.36, "band_gap_eV": 0.0, "states_at_fermi_level_per_eV_per_atom": 0.5, "unenhanced_sommerfeld_coefficient_mJ_per_K2_per_mol_of_atoms": 1.18, "density_g_per_cm3": 6.99, "volume_Å3_per_atom": 25.55, "magnetic_order": "antiferromagnetic", "kind_of_order_is_decided_in_this_method": true, "net_moment_μB_per_formula_unit": 0.0, "formation_energy_with_spin_orbit_eV_per_atom": -0.336, "band_gap_with_spin_orbit_eV": 0.0, "states_at_fermi_level_with_spin_orbit_per_eV_per_atom": 0.5, "dimensions_of_bonding": 3, "is_polar": false, "nearest_neighbours_Å": {"Mn–Te": 2.71, "Pd–Te": 2.71}, "neighbours": {"Mn1": "6 Te at 2.78 Å [MnTe₆ octahedron]", "Mn2": "6 Te (2 at 2.71, 2 at 2.72 and 2 at 2.73 Å) [MnTe₆ octahedron, angles 86 to 93°]", "Pd": "6 Te at 2.71 to 2.79 Å [PdTe₆ octahedron, angles 85 to 95°]", "Te1": "3 Mn (2 at 2.73 and 1 at 2.78 Å) and 1 Pd at 2.79 Å", "Te2": "2 Mn at 2.71 Å and 1 Pd at 2.72 Å", "Te3": "2 Pd at 2.71 and 2.76 Å and 2 Mn at 2.72 and 2.78 Å"}, "shortest_distances_of_other_pairs_Å": {"Mn–Mn": 3.83, "Mn–Pd": 3.86, "Pd–Pd": 3.92}, "lowest_mixture_of_other_formulas": [{"formula": "PdTe2", "space_group": "P-3m1", "share_of_atoms": 0.462, "formation_energy_eV_per_atom": -0.349, "structure_is_from": "the Materials Project"}, {"formula": "MnTe", "space_group": "P4/nmm", "share_of_atoms": 0.308, "formation_energy_eV_per_atom": -0.568, "structure_is_from": "our own calculations"}, {"formula": "MnTe2", "space_group": "P-3m1", "share_of_atoms": 0.231, "formation_energy_eV_per_atom": -0.41, "structure_is_by_analogy": true}], "energy_above_that_mixture_meV_per_atom": 95}, "structure": {"cell": {"a": 13.712, "b": 7.824, "c": 6.552, "beta": 109.07}, "sites": [["Mn", "2a", 0, 0, 0], ["Mn", "4h", 0, 0.2541, 0.5], ["Pd", "4i", 0.2526, 0, 0.4858], ["Te", "4i", 0.1225, 0, 0.7364], ["Te", "4i", 0.3817, 0, 0.2467], ["Te", "8j", 0.127, 0.249, 0.2556]], "relaxed_in": "r²SCAN+rVV10", "before_relaxation": {"source": "a calculated one from the Alexandria database", "space_group": "C2/m", "cell": {"a": 13.952, "b": 7.734, "c": 6.635, "beta": 107.9}, "sites": [["Mn", "2a", 0, 0, 0], ["Mn", "4h", 0, 0.2528, 0.5], ["Pd", "4i", 0.2551, 0, 0.4933], ["Te", "4i", 0.1178, 0, 0.7285], ["Te", "4i", 0.387, 0, 0.2587], ["Te", "8j", 0.1235, 0.2425, 0.2632]]}}, "notes_on_the_results": {"notes": ["Through its 6 Te, Mn1 shares edges with 4 Mn and 2 Pd, and corners with 6 Pd. Through its 6 Te, Mn2 shares edges with 4 Mn and 4 Pd. Through its 6 Te, Pd shares edges with 5 Mn and 2 Pd, and corners with 3 Mn.", "The formation energy is relative to antiferromagnetic δ-Mn (lower in r²SCAN+rVV10 than its usual form), fcc Pd (ferromagnetic in r²SCAN+rVV10, unlike the real metal; the moments lower that metal by about 10 meV per Pd atom) and trigonal Te.", "The MnTe in the mixture lies 12 meV per atom below its usual form, which is in space group P6_3/mmc (COD 1537607).", "The MnTe₂ in the mixture lies 5 meV per atom below a measured form, which is in space group Pa-3 (COD 1011352)."], "on_the_method": {"known_error": "On compounds with a large volume per atom in our tests, it missed measured formation enthalpies by 0.06 eV per atom and volumes by 1.7% on average. Its competing phases and elements may have used any of our builds. Put on one zero, their energies agreed within 0.13 meV per atom in nine of ten, but about one magnetic run in fifty ended in another state."}}, "run_times": {"relaxation_and_ground_state": ["The learned potential PET-OMat, first guess at the structure, which DFT may not use (13 atoms): 8 s on 4 vCPUs (Intel Xeon).", "r²SCAN+rVV10 single point (13 atoms, 30 k-points, spin-polarised): 35 s on 4 vCPUs (Intel Xeon).", "r²SCAN+rVV10 single point, 18 runs (spin-polarised): from 19 s (13 atoms, 135 k-points, light settings) to 3.0 min (26 atoms, 108 k-points, light settings) on 16 vCPUs, summing to 18 min.", "r²SCAN+rVV10 relaxation, 2 runs (spin-polarised): 81 s (26 atoms, 75 k-points, 6 steps) and 1.9 min (13 atoms, 135 k-points, 7 steps) on 16 vCPUs (Intel Xeon).", "r²SCAN+rVV10 single point with band energies (26 atoms, 144 k-points, bands at 124 k-points, spin-polarised): 7.7 min on 16 vCPUs (Intel Xeon).", "r²SCAN+rVV10 single point with density of states (26 atoms, 30 k-points, 240-point k-mesh for the density of states, spin-polarised): 2.8 min on 16 vCPUs (Intel Xeon).", "r²SCAN+rVV10+SOC single point with density of states (26 atoms, 30 k-points, 240-point k-mesh for the density of states): 6.1 min on 16 vCPUs (Intel Xeon).", "Together these used 10 vCPU-hours."]}}